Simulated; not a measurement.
{"formula": "Sr2CrSbO6", "space_group": "I4/m", "property": "relaxed structure and formation energy", "method": {"name": "r²SCAN+U (U = 1 eV on Cr)", "program": "dft", "known_error": "On oxides and halides with a U in our tests, it missed measured formation enthalpies by 0.03 eV per atom and volumes by 1% on average. Its competing phases and elements may have used any of our builds. Put on one zero, their energies agreed within 0.13 meV per atom in nine of ten, but about one magnetic run in fifty ended in another state."}, "notes": ["A learned potential took the relaxation's first steps, and DFT finished it. No distortion of lower symmetry was looked for, except any that an order of spins or orbitals brings, so the crystal may be unstable against one.", "The values with spin–orbit coupling rest on a further run, with no atom moved and the spins started along c. All the others leave it out.", "The hull is built from a list of measured and predicted phases of these elements, in the same method. Most of those were relaxed by a learned potential and then loosely by DFT, which in a few left the potential's cell as it was.", "The energies of the metals with a U, and of O₂, F₂ and Cl₂, each have a shift that is fitted to measured formation enthalpies.", "A label such as O1 counts that element's sites, in the structure's order.", "The formation energy is relative to fcc Sr (ferromagnetic in r²SCAN, unlike the real metal; the moments lower that metal by about 8 meV per Sr atom), Cr's fitted energy, rhombohedral Sb and O₂'s fitted energy.", "The relaxed crystal is itself among the listed phases, one from the Materials Project.", "Its gap is called direct or indirect in the zone of the magnetic cell, which is twice as large as the crystal's primitive cell and folds its bands.", "In our tests on oxides, the gap in r²SCAN with a U missed measured ones by 0.5 eV on average, and was about as often too wide as too narrow.", "r²SCAN+U can choose the wrong magnetic order, or give one to a crystal that really has none."], "values": {"formation_energy_eV_per_atom": -2.618, "energy_above_hull_meV_per_atom": 0, "band_gap_eV": 2.18, "gap_is_direct": false, "least_direct_gap_eV": 2.24, "density_g_per_cm3": 6.03, "volume_Å3_per_atom": 12.24, "magnetic_order": "antiferromagnetic", "kind_of_order_is_decided_in_this_method": true, "net_moment_μB_per_formula_unit": 0.0, "formation_energy_with_spin_orbit_eV_per_atom": -2.614, "band_gap_with_spin_orbit_eV": 2.19, "dimensions_of_bonding": 3, "is_polar": false, "nearest_neighbours_Å": {"Sb–O": 1.97, "Cr–O": 1.99, "Sr–O": 2.6}, "neighbours": {"Sr": "12 O (4 at 2.60, 4 at 2.77 and 4 at 3.01 Å) [SrO₁₂ cuboctahedron]", "Cr": "6 O (4 at 1.99 and 2 at 2.00 Å) [CrO₆ octahedron]", "Sb": "6 O (4 at 1.97 and 2 at 1.98 Å) [SbO₆ octahedron]", "O1": "1 Sb at 1.98 Å, 1 Cr at 2.00 Å (Sb–O–Cr 180°) and 4 Sr at 2.77 Å", "O2": "1 Sb at 1.97 Å, 1 Cr at 1.99 Å (Sb–O–Cr 163°) and 4 Sr (2 at 2.60 and 2 at 3.01 Å)"}, "shortest_distances_of_other_pairs_Å": {"Sr–Cr": 3.41, "Sr–Sb": 3.41, "Sr–Sr": 3.92, "Cr–Sb": 3.92}, "lowest_mixture_of_other_formulas": [{"formula": "Sr2Sb2O7", "space_group": "Imma", "share_of_atoms": 0.412, "formation_energy_eV_per_atom": -2.429, "structure_is_from": "the Materials Project"}, {"formula": "SrCr2O4", "space_group": "Pmmn", "share_of_atoms": 0.35, "formation_energy_eV_per_atom": -2.66, "structure_is_from": "the Materials Project"}, {"formula": "Sr6Sb2O11", "space_group": "P1", "share_of_atoms": 0.237, "formation_energy_eV_per_atom": -2.74, "structure_is_by_analogy": true}], "energy_above_that_mixture_meV_per_atom": -35}, "structure": {"cell": {"a": 5.545, "c": 7.963}, "sites": [["Sr", "4d", 0, 0.5, 0.25], ["Cr", "2a", 0, 0, 0], ["Sb", "2b", 0, 0, 0.5], ["O", "4e", 0, 0, 0.2514], ["O", "8h", 0.2138, 0.289, 0]], "relaxed_in": "r²SCAN+U (U = 1 eV on Cr)", "before_relaxation": {"source": "a calculated one from the Materials Project", "space_group": "I4/m", "cell": {"a": 5.615, "c": 8.09}, "sites": [["Sr", "4d", 0, 0.5, 0.25], ["Cr", "2a", 0, 0, 0], ["Sb", "2b", 0, 0, 0.5], ["O", "4e", 0, 0, 0.2518], ["O", "8h", 0.2083, 0.2953, 0]]}}, "notes_on_the_results": {"notes": ["Through its 12 O, Sr shares faces with 6 Sr, 4 Cr and 4 Sb, and corners with 12 Sr. Through its 6 O, Cr shares faces with 8 Sr, and corners with 6 Sb. Through its 6 O, Sb shares faces with 8 Sr, and corners with 6 Cr.", "Another structure of this formula, one from the Materials Project in space group C2/m, is level with the crystal, and has nearly the same volume.", "Occupations of the d shells' natural orbitals, out of 1 for each spin, with U = 1 eV on Cr: Cr, majority 0.98 × 3, 0.29, 0.28 and minority 0.23, 0.22, 0.11 × 2, 0.10."]}, "run_times": {"relaxation_and_ground_state": ["r²SCAN+U single point, 7 runs (spin-polarised): from 5 s (10 atoms, 4×4×4 k-mesh, light settings) to 19 s (20 atoms, 150 k-points) on 4 vCPUs, summing to 74 s.", "r²SCAN+U relaxation (10 atoms, 4×4×4 k-mesh, spin-polarised, 5 steps): 10 s on 4 vCPUs (AMD EPYC).", "r²SCAN+U single point (10 atoms, 4×4×4 k-mesh, light settings): 8 s on 4 vCPUs (Intel Xeon Platinum 8259CL).", "r²SCAN+U single point with band energies (20 atoms, 150 k-points, bands at 55 k-points, spin-polarised): 4 s on one H100 GPU.", "r²SCAN+U single point with band energies, 2 runs (20 atoms, spin-polarised): 20 s (36 k-points, bands at 11 k-points) and 26 s (150 k-points, bands at 12 k-points) on 4 vCPUs.", "r²SCAN+U+SOC single point with band energies (20 atoms, 36 k-points, bands at 11 k-points): 3.0 min on 4 vCPUs (AMD EPYC 9R14).", "Together these used 21 vCPU-minutes and 4 s of an H100."]}}